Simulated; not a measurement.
{"formula": "C10H12N8O4", "space_group": "C2/c", "property": "Bader charges", "method": {"name": "r²SCAN+rVV10, with Bader's analysis of the density", "program": "our DFT code", "known_error": "In our tests on over 100 crystals, our DFT code's and VASP's mean charges of an element differed by 0.01 e in the median, and by about 0.3 e at most, in perchlorates, where our DFT code's match a calculation with all the electrons."}, "notes": ["Sites are numbered by element in the order of the structure's list, and are given only where an element's atoms differ by 0.05 e or more.", "A Bader charge is not an oxidation state: in a salt it's usually smaller, and in an alloy it also counts how the atoms share the space.", "Our own script averages the atoms' charges, and gives any maximum of the density on a bond between two like atoms of a non-metal or metalloid to those atoms.", "The remaining notes are on the crystal's structure and ground state.", "In a crystal of molecules, the gap in r²SCAN+rVV10 was typically 35 to 45% narrower than by G₀W₀ in our tests."], "values": {"mean_charges_e": {"C": 0.95, "H": 0.5, "O": -1.22, "N": -1.33}, "charges_of_unlike_sites_e": {"C1": 0.93, "C2": 1.85, "C3": 0.06, "C4": 0.97, "C5": 0.95}, "mean_basin_volumes_Å3": {"C": 7.0, "H": 2.8, "O": 16.8, "N": 17.1}}, "structure": {"cell": {"a": 19.401, "b": 3.531, "c": 20.272, "beta": 113.25}, "sites": [["C", "8f", 0.1115, 0.01, 0.3948], ["C", "8f", 0.1134, 0.4101, 0.6802], ["C", "8f", 0.18, 0.1188, 0.9466], ["C", "8f", 0.1943, 0.0565, 0.0202], ["C", "8f", 0.2316, 0.3005, 0.9229], ["H", "8f", 0.0227, 0.369, 0.1002], ["H", "8f", 0.0412, 0.3538, 0.2178], ["H", "8f", 0.089, 0.4114, 0.5733], ["H", "8f", 0.1247, 0.4591, 0.7834], ["H", "8f", 0.1954, 0.1375, 0.6584], ["H", "8f", 0.207, 0.1497, 0.7482], ["O", "8f", 0.151, 0.1123, 0.5413], ["O", "8f", 0.2206, 0.3522, 0.859], ["N", "8f", 0.0549, 0.1167, 0.3522], ["N", "8f", 0.0702, 0.481, 0.6117], ["N", "8f", 0.0906, 0.492, 0.2314], ["N", "8f", 0.1802, 0.2452, 0.6974]], "relaxed_in": "r²SCAN+rVV10", "starting_structure": "a measured one from the Crystallography Open Database"}, "ground_state": {"method": "r²SCAN+rVV10", "program": "our DFT code", "energy_above_hull_meV_per_atom": 148, "magnetic_order": "none"}, "notes_on_the_results": {"notes": ["The basins leave out 3% of the cell, where the density is under 0.001 electrons per bohr³."]}, "run_times": {"this_property": ["Our DFT code, r²SCAN+rVV10 single point with Bader charges (68 atoms, 90 k-points): 44 s on 16 vCPUs (AMD EPYC)."]}}